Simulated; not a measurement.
{"material": "Cr(110) on BaF₂(111) (fluorite structure)", "family": "metal films on oxides and halides", "design": {"metal": "Cr(110)", "substrate": "BaF2(111)"}, "interface": "Cr(110) on BaF₂(111) (fluorite structure)", "metal_structure": "bcc", "model": "A clean film on a clean face, at 0 K. It is strained to a common cell with at least six of its atoms to a layer, and never to a smaller one or a multiple of that, even where the two lattices match, so it usually meets the face at many different sites. The work of adhesion is the work to part them, or twice the metal's surface energy if that is less. The contact angle follows from it by the Young–Dupré equation.", "method": "r²SCAN+rVV10 with PAW at 450 eV, in our DFT code. The learned potential PET-MAD searched for the face's reconstruction and the film's placing, and DFT relaxed the lowest that it found, with the ceramic's lower half held and the film's outer layers rigid. There is no dipole correction. Each material's crystal and surface energy, and an insulator's band edges, were calculated once beforehand, and aren't among this design's timed runs.", "check_against_measurements": {"summary": "The work of adhesion was compared with published wetting, mostly read at second hand (Harding 1970, Ogino 1973, Li 1992, Gladkikh 2015, and others). Nearly all is of liquid drops, whose works were divided by 0.78, the median ratio of the liquids' measured tensions to the calculated surface energies. On 46 pairs, changes were 0.73 J/m² off, against 0.84 for predicting none, but changes of substrate alone were no better than predicting none, and Fe, Co and Ni on silica came out about 1 J/m² too low. So the least change is supported only for a change of metal. A single contact angle, fitted to all pairs, does better, at 0.60. Pairs that reacted in the laboratory were left out, though some are allowed here, such as Ti on MgO. The angle was not scored, and the height and the barrier are unchecked. Three pairs that were found later, on Y₂O₃ and BaTiO₃, were missed by 0.4 to 0.6 J/m², and leave those figures nearly as they are. Only 16 of the listed crystals were compared, so the rest are unchecked, as are films of Sb, Bi and compounds.", "properties": {"work of adhesion": {"bar": "missed, with an error in a change of 0.73 J/m² where at most 0.45 was allowed, and 73% of signs right where 80% were needed", "least_change_taken_as_resolved": "0.8 J/m²"}}, "failed": {"a work of adhesion's change between two substrates": "an error in a change of 0.68 J/m², against a bar of 0.45 and 0.60 for predicting no change"}}, "warnings": ["This method makes chromium far too magnetic, with 2.4 to 2.8 μB inside test films and a lattice constant of 2.945 Å in our DFT code, and 2.7 μB and 2.950 Å for the crystal in VASP, against a measured 0.62 μB and 2.884 Å (as quoted by Harris-Lee et al. 2021, arXiv:2103.02532). Held nonmagnetic, in cells of other strains, its surface energy was a quarter higher, and its work to part about 0.1 J/m² higher on three oxides and 1.0 higher on one nitride. So its values needn't be real chromium's.", "The pair was screened for reactions by a potential with no spin, which can miss this metal's."], "work_of_adhesion_J_per_m2": 0.72, "work_to_part_J_per_m2": 0.72, "work_to_part_before_sides_relax_J_per_m2": 0.98, "work_to_part_by_PET_MAD_J_per_m2": 0.71, "given_back_as_sides_relax_J_per_m2": {"film": 0.13, "ceramic": 0.14}, "contact_angle_degrees": 140, "metal_surface_energy_J_per_m2": 3.13, "ceramic_surface_energy_mean_of_both_faces_J_per_m2": 0.43, "first_layer_above_highest_ceramic_atom_angstrom": 1.88, "first_layer_to_nearest_ceramic_atom": {"Cr–F": {"least_angstrom": 2.13, "mean_angstrom": 2.64, "film_atoms": 22, "film_atoms_near_the_least": 12, "near_means_within_angstrom": 0.35}, "Cr–Ba": {"least_angstrom": 3.32, "mean_angstrom": 3.52, "film_atoms": 22, "film_atoms_near_the_least": 18, "near_means_within_angstrom": 0.35}}, "in_the_top_angstrom_of_a_cell_of_the_bare_face": "1 F and 1 Ba", "area_angstrom2": 131.5, "film_principal_strains": [0.0195, -0.044], "angle_as_laid_between_film_shortest_in_plane_bond_and_face_shortest_repeat_degrees": 7.6, "k_mesh": [3, 2, 1], "electron_barrier_with_HSE06_edges_eV": 2.46, "ceramic_HSE06_gap_on_its_mesh_eV": 8.87, "barrier_range_over_the_middle_atoms_eV": 0.24, "barrier_definition": "The bulk's HSE06 conduction edge, lined up on the electrostatic potential at the slab's middle atoms, less the slab's r²SCAN+rVV10 Fermi level. The range is the span of those atoms' line-ups. That span is between single sites of a thin, relaxed slab, and isn't the mean's error. In 173 test designs the innermost atoms alone moved the mean by at most about 0.25 eV.", "bulk_HSE06_and_r2SCAN_edges_seconds_on_16_CPUs": 5, "structure_relaxed_by_PET_MAD": {"cell_angstrom": [[-4.357, 7.546, 0.0], [-13.071, -7.546, 0.0], [0.0, 0.0, 28.092]], "elements": ["F", "F", "F", "F", "F", "F", "F", "F", "Ba", "Ba", "Ba", "Ba", "Ba", "Ba", "Ba", "Ba", "F", "F", "F", "F", "F", "F", "F", "F", "F", "F", "F", "F", "F", "F", "F", "F", "Ba", "Ba", "Ba", "Ba", "Ba", "Ba", "Ba", "Ba", "F", "F", "F", "F", "F", "F", "F", "F", "F", "F", "F", "F", "F", "F", "F", "F", "Ba", "Ba", "Ba", "Ba", "Ba", "Ba", "Ba", "Ba", "F", "F", "F", "F", "F", "F", "F", "F", "Cr", "Cr", "Cr", "Cr", "Cr", "Cr", "Cr", "Cr", "Cr", "Cr", "Cr", "Cr", "Cr", "Cr", "Cr", "Cr", "Cr", "Cr", "Cr", "Cr", "Cr", "Cr", "Cr", "Cr", "Cr", "Cr", "Cr", "Cr", "Cr", "Cr", "Cr", "Cr", "Cr", "Cr", "Cr", "Cr", "Cr", "Cr", "Cr", "Cr", "Cr", "Cr", "Cr", "Cr", "Cr", "Cr", "Cr", "Cr", "Cr", "Cr", "Cr", "Cr", "Cr", "Cr", "Cr", "Cr", "Cr", "Cr", "Cr", "Cr", "Cr", "Cr", "Cr", "Cr", "Cr", "Cr", "Cr", "Cr", "Cr", "Cr", "Cr", "Cr", "Cr", "Cr", "Cr", "Cr", "Cr", "Cr", "Cr", "Cr", "Cr", "Cr", "Cr", "Cr", "Cr", "Cr", "Cr", "Cr"], "positions_angstrom": [[-8.708, 2.515, 5.5], [-6.53, -1.258, 5.5], [-4.351, 2.515, 5.5], [-15.243, -1.258, 5.5], [-6.53, 6.288, 5.5], [-13.065, -5.031, 5.5], [-10.886, -1.258, 5.5], [-13.065, 2.515, 5.5], [-10.89, 1.257, 6.322], [-8.712, -2.516, 6.322], [-6.533, 1.257, 6.322], [-4.355, 5.03, 6.322], [-8.712, 5.03, 6.322], [-2.176, 1.257, 6.322], [-13.069, -2.516, 6.322], [-15.247, 1.257, 6.322], [-13.065, 0.0, 7.232], [-10.886, -3.773, 7.232], [-8.708, 0.0, 7.232], [-6.529, 3.774, 7.232], [-10.886, 3.774, 7.232], [-4.351, 0.0, 7.232], [-15.243, -3.773, 7.232], [-17.422, 0.0, 7.232], [-10.89, 1.259, 8.972], [-8.712, -2.514, 8.972], [-6.534, 1.259, 8.972], [-4.355, 5.032, 8.972], [-4.355, -2.514, 8.972], [-2.177, 1.259, 8.972], [-13.069, -2.514, 8.972], [-10.89, -6.288, 8.972], [-13.07, -0.0, 9.886], [-10.892, -3.773, 9.886], [-8.714, -0.0, 9.886], [-6.535, 3.773, 9.886], [-6.535, -3.773, 9.886], [-4.357, -0.0, 9.886], [-2.178, 3.773, 9.886], [0.0, 0.0, 9.886], [-8.707, 2.527, 10.875], [-6.535, -1.256, 10.886], [-4.347, 2.519, 10.826], [-15.242, -1.246, 10.875], [-6.541, 6.279, 10.891], [-13.07, -5.029, 10.886], [-10.882, -1.254, 10.826], [-13.076, 2.506, 10.891], [-13.037, 0.009, 12.674], [-10.854, -3.77, 12.667], [-8.706, 0.038, 12.649], [-6.502, 3.782, 12.674], [-10.958, 3.732, 12.702], [-4.319, 0.003, 12.667], [-15.241, -3.736, 12.649], [-17.493, -0.041, 12.702], [-8.688, 2.527, 13.51], [-6.561, -1.227, 13.523], [-4.304, 2.527, 13.433], [-15.223, -1.246, 13.51], [-6.575, 6.254, 13.552], [-13.096, -5.0, 13.523], [-10.839, -1.246, 13.433], [-13.11, 2.48, 13.552], [-10.876, 1.266, 14.799], [-8.746, -2.51, 14.81], [-6.3, 1.312, 14.419], [-4.34, 5.039, 14.799], [-8.935, 4.977, 14.411], [-2.211, 1.264, 14.81], [-12.836, -2.461, 14.419], [-15.47, 1.204, 14.411], [-12.181, 4.135, 16.625], [-11.281, 0.009, 16.619], [-14.974, 3.505, 16.793], [-14.146, -0.594, 16.779], [-13.338, -4.724, 16.823], [-17.072, -1.213, 16.599], [-16.105, -5.323, 16.632], [-19.772, -1.933, 16.826], [-18.998, -6.03, 16.478], [-22.414, -2.701, 16.488], [-8.56, 0.685, 16.798], [-6.803, -0.951, 16.823], [-10.536, 2.56, 16.599], [-9.57, -1.55, 16.632], [-13.237, 1.84, 16.826], [-12.462, -2.257, 16.478], [-15.879, 1.072, 16.488], [-15.095, -3.088, 16.798], [-18.717, 0.362, 16.625], [-17.817, -3.764, 16.619], [-21.509, -0.268, 16.793], [-20.681, -4.367, 16.779], [-8.227, -1.328, 18.576], [-11.779, 2.146, 18.552], [-10.992, -1.96, 18.558], [-14.573, 1.451, 18.573], [-13.757, -2.658, 18.559], [-17.33, 0.748, 18.562], [-16.54, -3.346, 18.547], [-20.101, 0.115, 18.567], [-19.285, -4.061, 18.559], [-22.867, -0.6, 18.554], [-9.034, 2.848, 18.546], [-10.795, 4.521, 18.562], [-10.004, 0.427, 18.547], [-13.565, 3.888, 18.567], [-12.75, -0.288, 18.559], [-16.332, 3.173, 18.554], [-15.569, -0.925, 18.546], [-14.762, -5.101, 18.576], [-18.314, -1.628, 18.552], [-17.527, -5.733, 18.558], [-21.108, -2.322, 18.573], [-20.292, -6.431, 18.559], [-12.185, 4.196, 20.51], [-11.392, 0.08, 20.51], [-14.957, 3.51, 20.51], [-14.165, -0.606, 20.51], [-13.373, -4.722, 20.51], [-16.938, -1.292, 20.51], [-16.145, -5.408, 20.51], [-19.71, -1.978, 20.51], [-18.918, -6.094, 20.51], [-22.482, -2.664, 20.51], [-8.62, 0.766, 20.51], [-6.838, -0.949, 20.51], [-10.402, 2.481, 20.51], [-9.61, -1.635, 20.51], [-13.175, 1.795, 20.51], [-12.382, -2.321, 20.51], [-15.947, 1.109, 20.51], [-15.155, -3.007, 20.51], [-18.72, 0.423, 20.51], [-17.928, -3.693, 20.51], [-21.492, -0.263, 20.51], [-20.7, -4.379, 20.51], [-8.224, -1.292, 22.592], [-11.788, 2.138, 22.592], [-10.996, -1.978, 22.592], [-14.561, 1.452, 22.592], [-13.769, -2.664, 22.592], [-17.334, 0.766, 22.592], [-16.541, -3.35, 22.592], [-20.106, 0.08, 22.592], [-19.314, -4.036, 22.592], [-22.879, -0.606, 22.592], [-9.016, 2.824, 22.592], [-10.798, 4.539, 22.592], [-10.006, 0.423, 22.592], [-13.571, 3.853, 22.592], [-12.779, -0.263, 22.592], [-16.343, 3.167, 22.592], [-15.551, -0.949, 22.592], [-14.759, -5.065, 22.592], [-18.324, -1.635, 22.592], [-17.532, -5.751, 22.592], [-21.096, -2.321, 22.592], [-20.304, -6.437, 22.592]]}, "structure_relaxed_by_DFT": {"cell_angstrom": [[-4.357, 7.546, 0.0], [-13.071, -7.546, 0.0], [0.0, 0.0, 28.092]], "elements": ["F", "F", "F", "F", "F", "F", "F", "F", "Ba", "Ba", "Ba", "Ba", "Ba", "Ba", "Ba", "Ba", "F", "F", "F", "F", "F", "F", "F", "F", "F", "F", "F", "F", "F", "F", "F", "F", "Ba", "Ba", "Ba", "Ba", "Ba", "Ba", "Ba", "Ba", "F", "F", "F", "F", "F", "F", "F", "F", "F", "F", "F", "F", "F", "F", "F", "F", "Ba", "Ba", "Ba", "Ba", "Ba", "Ba", "Ba", "Ba", "F", "F", "F", "F", "F", "F", "F", "F", "Cr", "Cr", "Cr", "Cr", "Cr", "Cr", "Cr", "Cr", "Cr", "Cr", "Cr", "Cr", "Cr", "Cr", "Cr", "Cr", "Cr", "Cr", "Cr", "Cr", "Cr", "Cr", "Cr", "Cr", "Cr", "Cr", "Cr", "Cr", "Cr", "Cr", "Cr", "Cr", "Cr", "Cr", "Cr", "Cr", "Cr", "Cr", "Cr", "Cr", "Cr", "Cr", "Cr", "Cr", "Cr", "Cr", "Cr", "Cr", "Cr", "Cr", "Cr", "Cr", "Cr", "Cr", "Cr", "Cr", "Cr", "Cr", "Cr", "Cr", "Cr", "Cr", "Cr", "Cr", "Cr", "Cr", "Cr", "Cr", "Cr", "Cr", "Cr", "Cr", "Cr", "Cr", "Cr", "Cr", "Cr", "Cr", "Cr", "Cr", "Cr", "Cr", "Cr", "Cr", "Cr", "Cr", "Cr", "Cr"], "positions_angstrom": [[-8.708, 2.515, 5.5], [-6.53, -1.258, 5.5], [-4.351, 2.515, 5.5], [-15.243, -1.258, 5.5], [-6.53, 6.288, 5.5], [-13.065, -5.031, 5.5], [-10.886, -1.258, 5.5], [-13.065, 2.515, 5.5], [-10.89, 1.257, 6.322], [-8.712, -2.516, 6.322], [-6.533, 1.257, 6.322], [-4.355, 5.03, 6.322], [-8.712, 5.03, 6.322], [-2.176, 1.257, 6.322], [-13.069, -2.516, 6.322], [-15.247, 1.257, 6.322], [-13.065, 0.0, 7.232], [-10.886, -3.773, 7.232], [-8.708, 0.0, 7.232], [-6.529, 3.774, 7.232], [-10.886, 3.774, 7.232], [-4.351, 0.0, 7.232], [-15.243, -3.773, 7.232], [-17.422, 0.0, 7.232], [-10.89, 1.259, 8.972], [-8.712, -2.514, 8.972], [-6.534, 1.259, 8.972], [-4.355, 5.032, 8.972], [-4.355, -2.514, 8.972], [-2.177, 1.259, 8.972], [-13.069, -2.514, 8.972], [-10.89, -6.288, 8.972], [-13.07, 0.0, 9.886], [-10.892, -3.773, 9.886], [-8.714, 0.0, 9.886], [-6.535, 3.773, 9.886], [-6.535, -3.773, 9.886], [-4.357, 0.0, 9.886], [-2.178, 3.773, 9.886], [0.0, 0.0, 9.886], [-8.707, 2.522, 10.8], [-6.538, -1.255, 10.804], [-4.349, 2.518, 10.766], [-15.242, -1.251, 10.8], [-6.546, 6.282, 10.803], [-13.074, -5.028, 10.804], [-10.884, -1.255, 10.766], [-13.081, 2.509, 10.803], [-13.022, 0.022, 12.563], [-10.846, -3.754, 12.567], [-8.72, 0.034, 12.539], [-6.487, 3.795, 12.563], [-10.962, 3.728, 12.575], [-4.311, 0.019, 12.567], [-15.256, -3.74, 12.539], [-17.497, -0.045, 12.575], [-8.67, 2.527, 13.455], [-6.574, -1.224, 13.445], [-4.305, 2.542, 13.39], [-15.206, -1.246, 13.455], [-6.577, 6.254, 13.492], [-13.109, -4.998, 13.445], [-10.84, -1.231, 13.39], [-13.113, 2.481, 13.492], [-10.884, 1.287, 14.695], [-8.721, -2.528, 14.698], [-6.354, 1.292, 14.253], [-4.349, 5.06, 14.695], [-8.906, 4.995, 14.257], [-2.186, 1.245, 14.698], [-12.889, -2.481, 14.253], [-15.442, 1.222, 14.257], [-12.205, 4.154, 16.53], [-11.365, 0.068, 16.532], [-14.977, 3.521, 16.68], [-14.159, -0.611, 16.7], [-13.357, -4.743, 16.744], [-16.986, -1.288, 16.515], [-16.111, -5.383, 16.542], [-19.744, -1.985, 16.751], [-18.978, -6.093, 16.334], [-22.432, -2.678, 16.347], [-8.594, 0.753, 16.688], [-6.821, -0.97, 16.744], [-10.451, 2.485, 16.515], [-9.576, -1.61, 16.542], [-13.209, 1.788, 16.751], [-12.443, -2.32, 16.334], [-15.897, 1.095, 16.347], [-15.13, -3.02, 16.688], [-18.741, 0.381, 16.531], [-17.9, -3.705, 16.532], [-21.513, -0.252, 16.68], [-20.694, -4.384, 16.7], [-8.228, -1.317, 18.72], [-11.78, 2.144, 18.698], [-11.006, -1.963, 18.658], [-14.574, 1.444, 18.721], [-13.762, -2.665, 18.717], [-17.323, 0.732, 18.664], [-16.549, -3.366, 18.688], [-20.104, 0.097, 18.714], [-19.304, -4.065, 18.703], [-22.876, -0.609, 18.7], [-9.027, 2.832, 18.696], [-10.788, 4.505, 18.664], [-10.014, 0.407, 18.688], [-13.569, 3.87, 18.714], [-12.769, -0.292, 18.703], [-16.34, 3.164, 18.7], [-15.562, -0.941, 18.696], [-14.764, -5.09, 18.72], [-18.316, -1.629, 18.698], [-17.542, -5.736, 18.658], [-21.11, -2.329, 18.721], [-20.297, -6.438, 18.717], [-12.185, 4.19, 20.797], [-11.393, 0.074, 20.797], [-14.957, 3.504, 20.797], [-14.165, -0.612, 20.797], [-13.373, -4.728, 20.797], [-16.938, -1.298, 20.797], [-16.146, -5.414, 20.797], [-19.71, -1.984, 20.797], [-18.918, -6.1, 20.797], [-22.483, -2.67, 20.797], [-8.62, 0.76, 20.797], [-6.838, -0.955, 20.797], [-10.402, 2.475, 20.797], [-9.61, -1.641, 20.797], [-13.175, 1.789, 20.797], [-12.383, -2.327, 20.797], [-15.948, 1.103, 20.797], [-15.155, -3.013, 20.797], [-18.72, 0.417, 20.797], [-17.928, -3.699, 20.797], [-21.493, -0.269, 20.797], [-20.7, -4.385, 20.797], [-8.224, -1.298, 22.88], [-11.789, 2.132, 22.88], [-10.997, -1.984, 22.88], [-14.561, 1.446, 22.88], [-13.769, -2.67, 22.88], [-17.334, 0.76, 22.88], [-16.542, -3.356, 22.88], [-20.106, 0.074, 22.88], [-19.314, -4.042, 22.88], [-22.879, -0.612, 22.88], [-9.016, 2.818, 22.88], [-10.798, 4.533, 22.88], [-10.006, 0.417, 22.88], [-13.571, 3.847, 22.88], [-12.779, -0.269, 22.88], [-16.344, 3.161, 22.88], [-15.552, -0.955, 22.88], [-14.759, -5.071, 22.88], [-18.324, -1.641, 22.88], [-17.532, -5.757, 22.88], [-21.096, -2.327, 22.88], [-20.304, -6.443, 22.88]]}, "notes_on_the_results": {"warnings": ["The ceramic's top, from which the height is taken, is at its highest F, and 0.44 Å above the bare face's. Of the atoms in its outer 1 Å, 4 of 8 F have risen by 0.44 to 0.45 Å. The rest have kept their heights within 0.1 Å."]}, "run_times": ["search of a film's placings with PET-MAD (160 atoms): 139 s on 16 vCPUs (AMD EPYC).", "r²SCAN+rVV10 relaxation of a slab in our DFT code (160 atoms): 555 s on 60 vCPUs (AMD EPYC).", "r²SCAN+rVV10 relaxation of a slab in our DFT code, 5 runs (72 to 88 atoms): 34 to 478 s each on 16 vCPUs (AMD EPYC, Intel Xeon).", "r²SCAN+rVV10 levels of a slab in our DFT code (160 atoms): 166 s on 60 vCPUs (Intel Xeon)."]}